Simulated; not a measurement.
{"formula": "Sc4PTe3", "space_group": "Cmmm", "property": "Bader charges", "method": {"name": "r²SCAN, with Bader's analysis of the density", "program": "our DFT code", "known_error": "In our tests on over 100 crystals, our DFT code's and VASP's mean charges of an element differed by 0.01 e in the median, and by about 0.3 e at most, in perchlorates, where our DFT code's match a calculation with all the electrons."}, "notes": ["Sites are numbered by element in the order of the structure's list, and are given only where an element's atoms differ by 0.05 e or more.", "A Bader charge is not an oxidation state: in a salt it's usually smaller, and in an alloy it also counts how the atoms share the space.", "Our own script averages the atoms' charges, and gives any maximum of the density on a bond between two like atoms of a non-metal or metalloid to those atoms.", "Electrons between the atoms, as in an electride, count as an atom's unless the density has a maximum there.", "The values leave out spin–orbit coupling."], "values": {"mean_charges_e": {"Sc": 1.57, "P": -2.14, "Te": -1.38}, "charges_of_unlike_sites_e": {"Te1": -1.29, "Te2": -1.43}, "mean_basin_volumes_Å3": {"Sc": 12.1, "P": 30.1, "Te": 37.4}}, "structure": {"cell": {"a": 8.243, "b": 11.539, "c": 4.006}, "sites": [["Sc", "4g", 0.289, 0, 0], ["Sc", "4j", 0, 0.2767, 0.5], ["P", "2c", 0.5, 0, 0.5], ["Te", "2d", 0, 0, 0.5], ["Te", "4e", 0.25, 0.25, 0]], "relaxed_in": "r²SCAN", "starting_structure": "a calculated one from the Alexandria database"}, "ground_state": {"method": "r²SCAN", "program": "our DFT code", "energy_above_hull_meV_per_atom": 44, "magnetic_order": "none"}, "run_times": {"this_property": ["Our DFT code, r²SCAN single point with Bader charges (8 atoms, 432 k-points): 25 s on 4 vCPUs (AMD EPYC)."]}}